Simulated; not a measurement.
{"formula": "TiCo2Zn", "space_group": "P4/mmm", "property": "Bader charges", "method": {"name": "r²SCAN, with Bader's analysis of the density", "program": "our DFT code", "known_error": "In our tests on over 100 crystals, our DFT code's and VASP's mean charges of an element differed by 0.01 e in the median, and by about 0.3 e at most, in perchlorates, where our DFT code's match a calculation with all the electrons."}, "notes": ["A Bader charge is not an oxidation state: in a salt it's usually smaller, and in an alloy it also counts how the atoms share the space.", "Our own script averages the atoms' charges, and gives any maximum of the density on a bond between two like atoms of a non-metal or metalloid to those atoms.", "Electrons between the atoms, as in an electride, count as an atom's unless the density has a maximum there.", "The remaining notes are on the crystal's structure and ground state.", "r²SCAN puts the magnetic metals Cr, Fe and Co too low in energy beside many of their compounds, so one that has been made can seem unstable, most of all where that element is among its competing phases.", "r²SCAN can give a metal moments that are too large, or that the real one lacks, and can choose the wrong order."], "values": {"mean_charges_e": {"Ti": 1.37, "Co": -0.69, "Zn": 0.01}, "mean_basin_volumes_Å3": {"Ti": 9.3, "Co": 14.1, "Zn": 12.2}}, "structure": {"cell": {"a": 2.975, "c": 5.607}, "sites": [["Ti", "1a", 0, 0, 0], ["Co", "2h", 0.5, 0.5, 0.2505], ["Zn", "1b", 0, 0, 0.5]], "relaxed_in": "r²SCAN", "starting_structure": "a calculated one from the Open Quantum Materials Database"}, "ground_state": {"method": "r²SCAN", "program": "our DFT code", "energy_above_hull_meV_per_atom": 13, "magnetic_order": "antiferromagnetic"}, "notes_on_the_results": {"notes": ["The remaining notes are on the crystal's structure and ground state.", "The crystal lies 13 meV per atom above another structure of this formula, one from the Materials Project in space group Fm-3m."]}, "run_times": {"this_property": ["Our DFT code, r²SCAN single point with Bader charges (4 atoms, 4,096 k-points, spin-polarised): 2.9 min on 4 vCPUs (Intel Xeon)."]}}